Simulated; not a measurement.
{"formula": "Li2Al2Si3O10·2H2O", "space_group": "Fdd2", "property": "piezoelectric response", "method": {"name": "r²SCAN, from the Berry phases and stresses of strained cells, the Born charges and the vibrations at Γ, at 0 K", "program": "dft", "known_error": "In our tests of r²SCAN on three crystals like wurtzite, d₃₃ was 2 to 20% from the measured one, and a soft crystal's coefficients, or those whose electrons' and atoms' parts largely cancel, can be much further off."}, "notes": ["The H nuclei's zero-point motion is left out, and can change the response greatly where a hydrogen bond is short or a group of atoms turns easily.", "The coefficients are the independent ones of one domain, in Voigt's notation, with x along a and y in the plane of a and b. e is for a held strain, and d for a free crystal. Both change sign in the inverted crystal.", "The remaining notes are on the crystal's structure and ground state.", "The gap in r²SCAN is typically 20 to 30% too narrow, by our tests."], "caution": "Some of these results are doubtful; see the notes after them.", "structure": {"cell": {"a": 17.453, "b": 18.71, "c": 6.459}, "sites": [["Li", "16b", 0.0294, 0.2051, 0], ["Al", "16b", 0.0362, 0.4074, 0.266], ["H", "16b", 0.0311, 0.3473, 0.8466], ["H", "16b", 0.0908, 0.3043, 0.7181], ["Si", "8a", 0, 0, 0.3795], ["Si", "16b", 0.1035, 0.0334, 0.0099], ["O", "16b", 0.0083, 0.428, 0.0146], ["O", "16b", 0.0387, 0.3028, 0.7694], ["O", "16b", 0.0428, 0.0929, 0.9316], ["O", "16b", 0.0628, 0.3182, 0.2852], ["O", "16b", 0.0771, 0.0054, 0.2387], ["O", "16b", 0.1082, 0.4663, 0.3507]], "relaxed_in": "r²SCAN", "starting_structure": "a calculated one from the Open Quantum Materials Database"}, "values": {"largest_longitudinal_e_C_per_m2": null, "largest_longitudinal_d_pC_per_N": null, "largest_shear_d_pC_per_N": null, "size_of_hydrostatic_d_pC_per_N": null, "largest_longitudinal_g_mV_m_per_N": null, "largest_thickness_coupling_k2_percent": null, "largest_shear_thickness_coupling_k2_percent": null, "largest_clamped_film_e31f_C_per_m2": null, "largest_harvesting_figure_GPa": null, "e_C_per_m2": null, "d_pC_per_N": null}, "ground_state": {"method": "r²SCAN", "program": "dft", "energy_above_hull_meV_per_atom": 16, "magnetic_order": "none"}, "notes_on_the_results": {"notes": ["The numbers that follow are only as calculated, and are too unsure to count as results. A small error in the forces would change the coefficients e by more than a quarter, through several vibrations together.", "Piezoelectric stress coefficients, with x along a and y in the plane of a and b: e₁₅ = 0.20, e₂₄ = 0.13, e₃₁ = −0.12, e₃₂ = −0.09 and e₃₃ = 0.06 C/m². Strain coefficients, for a free crystal, as calculated but too unsure to count: d₁₅ = 10.4, d₂₄ = 8.1, d₃₁ = −2.7, d₃₂ = −0.3 and d₃₃ = 1.3 pC/N.", "Elastic constants, with the atoms free and no field: C₁₁ = 52.6, C₁₂ = 35.8, C₁₃ = 26.0, C₂₂ = 79.1, C₂₃ = 23.0, C₃₃ = 102, C₄₄ = 16.2, C₅₅ = 19.3 and C₆₆ = 54.5 GPa.", "The longitudinal e is largest in size along (x, y, z) = (0.76, 0.00, 0.65), at +0.12 C/m². Of that, 0.00 comes from the electrons with the atoms held, and +0.12 from the atoms' shifts, to which the vibration at 111 cm⁻¹ (82% O, by kinetic energy) gives +0.11.", "A plate's most nearly longitudinal thickness vibration has a coupling k² of up to 0.6%, with the plate's normal along (x, y, z) = (0.86, 0.00, 0.51). Along it, the static permittivity with the cell held is 5.4, and the stiffness against stretching is 61 GPa. A shear thickness vibration's k² is up to 4.6%, with the normal along a. Its motion is along (x, y, z) = (0.00, 0.00, 1.00), with an e of 0.20 C/m² in size and a stiffness at zero field of 19.3 GPa. The static permittivity along that normal is 4.9.", "In a film that its substrate holds in the plane, the transverse coefficient e₃₁,f, which is the charge on its faces for a stretch in the plane, is up to 0.25 C/m² in size, with the film's normal along (x, y, z) = (0.84, 0.00, 0.54). With that normal, e₃₁,f is −0.25 C/m² for a stretch along (x, y, z) = (−0.54, 0.00, 0.84), against −0.07 for one across that. Of the −0.25, +0.01 comes from the electrons with the atoms held, and −0.26 from the atoms' shifts, to which the vibration at 111 cm⁻¹ (82% O, by kinetic energy) gives −0.17. The harvesting figure e₃₁,f²/ε is up to 1.3 GPa, with the normal along (x, y, z) = (0.86, 0.00, 0.52), where the film's relative permittivity is 5.5.", "The strain coefficients d are too unsure to count one by one, since together they would change by more than a quarter with C₁₁, C₂₂, … C₆₆ each 1 GPa stiffer and the vibrations stiffer by their likely error. Most of that change comes from the vibrations, the lowest of which is at 67 cm⁻¹. The largest longitudinal d is less sensitive, and is 3.3 pC/N in size, with the field along (x, y, z) = (0.77, 0.00, 0.64). A plate's largest voltage coefficient g is less sensitive, and is 64.5 mV m/N in size, with the field along (x, y, z) = (0.81, 0.00, 0.59). The largest shear coefficient is less sensitive, and is 10.4 pC/N in size, with the field along a. The hydrostatic coefficient is too unsure to count as a result, since a small error in the forces would change it by more than a quarter. For a field along the polar axis, in whichever sense gives the larger result, the least of the three principal strain coefficients is −1.3 pC/N.", "Those oversensitive figures came out as follows: the hydrostatic coefficient 1.7 pC/N."]}, "run_times": {"this_property": ["r²SCAN DFPT Γ-point phonons, permittivity and Born charges with their ground state (46 atoms, 24 k-points, further k-points of its own for the field's response): 5.0 min on 16 vCPUs (Intel Xeon).", "r²SCAN single point with Berry-phase polarisation, 7 runs (46 atoms, 4×4×4 k-mesh): 18 to 37 s each on 16 vCPUs (Intel Xeon), summing to 2.9 min.", "Together these used 2.1 vCPU-hours."]}}